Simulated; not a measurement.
{"material": "amorphous SiO₂/largely crystalline HfO₂ with an oxide layer of Sr", "family": "dipole layers between amorphous silica and largely crystalline hafnia", "design": {"dopant": "Sr", "codopant": null, "share": 50}, "added_cations_1e14_per_cm2": {"Sr": 7.26}, "method": "Learned potentials made this structure. NEP89 quenched the two films, and PET-MAD relaxed them, and then, with every mass set to 25 u, melted the middle of the stack at 5000 K, held it at 3200 K for 4.5 ps, cooled it to 1400 K in 9 ps and then to 100 K, and relaxed it. r²SCAN at 500 eV (PAW, Γ point, dipole correction) then relaxed it for up to 12 steps, towards 0.12 eV/Å. Atoms tagged 0 stayed where the potentials put them, and those tagged 2 moved as one body. The undoped stacks' and crystalline oxides' values were calculated beforehand in the DFT code, with the same PAW files. A threshold shift is the vacuum step of a blank, which is the same stack with a layer of HfO₂, less this stack's.", "check_against_measurements": "This method missed its check: for six elements, differences between mean shifts were 0.32 V off, where 0.25 was allowed and predicting no change gives 0.44. That supports a large change's direction, and not its size. The other quantities are unchecked. Measured with Sr alone, in other stacks: the most negative of five caps of unknown dose (Kirsch et al., Applied Physics Letters, 2008), whose shifts were 0.25 to 0.6 V in size (Sivasubramani et al., VLSI Symposium 2007).", "limits": "There is no silicon channel, gate metal or fixed charge, and the layer was put at the interface by hand. The potentials have no explicit long-range electrostatics. PET-MAD's energies favour large dipoles more than r²SCAN's do, so it probably exaggerates differences between layers. The slab's free faces can set its gap. The melt's height is fixed by an assumed volume for each oxide, which the added thickness mostly repeats.", "note": "This is one small glass. Its step scatters from glass to glass by 0.6 to 1.2 V, depending on the layer, so only the mean of many is a prediction. A state's shares are as the DFT code divides it among the atoms, and another division would give other shares.", "zero_of_the_shifts": "The blank only adds HfO₂ to HfO₂, which should shift nothing, yet its vacuum step lies 0.26 ± 0.05 V from that of the stack with no layer, for an unknown cause. So the zero of these shifts is unsure by about that much, and those from the blank were mostly more negative than the measured ones.", "threshold_shift_of_all_cells_V": {"mean": -1.185, "standard_error": 0.085, "cells": 127, "mean_from_the_stack_with_no_layer": -0.909}, "r2SCAN": {"vacuum_step_hafnia_less_silica_eV": -0.72, "slab_gap_eV": 3.765, "highest_filled_state_shares": {"O": 0.92, "Si": 0.05, "Hf": 0.0, "Sr": 0.02}, "lowest_empty_state_shares": {"O": 0.52, "Si": 0.04, "Hf": 0.06, "Sr": 0.38}, "threshold_shift_V": -0.888, "largest_force_left_eV_per_angstrom": 0.182, "dopants": {"Sr": {"effective_coordination_number": 5.41, "oxygen_bond_angstrom": 2.519, "share_of_its_oxygens_on_Si": 0.53, "share_of_its_oxygens_on_Hf": 0.56}}, "Si_O_Si_bridges": 43, "oxygens_on_one_Si": 10, "O_O_bonds": 0}, "structure_from_the_learned_potentials": {"cell_angstrom": [10.5, 10.5, 29.0], "elements": "O O O Si O Si O Si O O O Si Si O Si O Si O O Si O O O Si Si O O O Si Si O Si O Si O Si O Si O Si O O Si O Si O O O O Si O O O O O O O O O O Si O Si O Si O O O O O Si O Hf Hf O Hf O O O O O O Hf O Hf Hf O Hf O Hf O O O O O Hf Hf Hf O O Hf O Hf O O O O Hf Hf O O O Hf O O O Hf O O Hf O O O Hf O O O O O O Hf O Hf O O O Hf O O Hf O O Hf O O Sr O Sr O O O O O Sr Sr Sr Sr Sr O Sr", "tags": "1110100110100011111010010000001110010101011001001011010100111100100011102221121221221211112211121112121211212121221211222122212121112122121212211111111111111111", "positions_angstrom": [[2.63, 5.702, 9.875], [7.554, 8.544, 12.3], [4.502, 0.659, 9.83], [3.048, 6.274, 8.452], [3.909, 4.95, 11.941], [3.704, 4.766, 5.987], [3.866, 1.414, 7.497], [6.093, 8.496, 11.616], [3.367, 1.629, 11.989], [5.513, 8.206, 5.372], [6.482, 4.753, 12.014], [8.765, 9.824, 6.305], [5.03, 0.634, 8.314], [2.208, 0.648, 5.548], [3.12, 1.351, 10.443], [6.196, 8.43, 9.991], [5.63, 7.251, 8.984], [0.365, 0.733, 14.47], [8.394, 1.495, 9.873], [8.962, 6.721, 6.496], [5.235, 7.166, 12.061], [8.94, 5.704, 7.776], [10.147, 10.12, 5.46], [2.393, 5.433, 11.421], [7.987, 1.631, 8.292], [7.657, 6.452, 5.526], [0.04, 3.918, 8.933], [5.44, 9.821, 7.423], [5.764, 9.775, 5.816], [8.961, 4.293, 8.572], [0.222, 2.076, 10.826], [7.749, 8.535, 13.938], [2.07, 0.159, 10.083], [3.611, 1.467, 5.897], [2.461, 5.691, 5.384], [5.296, 5.669, 11.433], [8.666, 0.412, 7.495], [9.649, 0.852, 10.654], [1.766, 6.825, 7.631], [1.102, 9.589, 9.228], [6.324, 6.992, 7.57], [8.111, 4.315, 9.946], [5.12, 9.733, 14.067], [6.371, 1.542, 8.364], [6.106, 6.777, 5.964], [0.237, 8.826, 13.14], [8.414, 3.063, 7.642], [5.112, 5.533, 5.561], [1.484, 8.239, 9.926], [1.471, 6.856, 6.022], [5.61, 5.863, 9.862], [10.131, 10.124, 9.754], [4.819, 0.511, 5.22], [1.295, 4.222, 11.395], [8.879, 8.308, 6.901], [0.534, 7.4, 16.258], [3.632, 4.993, 7.608], [3.628, 3.132, 5.575], [5.235, 9.662, 12.363], [1.813, 6.604, 12.341], [10.019, 10.213, 13.576], [6.256, 3.355, 15.562], [1.202, 9.896, 5.967], [1.726, 8.403, 5.487], [8.101, 4.517, 11.575], [1.096, 9.805, 7.571], [4.09, 7.516, 8.651], [7.354, 10.024, 5.488], [8.458, 3.292, 12.516], [2.468, 2.671, 9.638], [1.018, 3.26, 10.055], [10.402, 6.494, 5.754], [4.076, 9.347, 23.346], [9.332, 9.342, 23.358], [5.222, 0.594, 23.78], [3.044, 9.31, 19.545], [4.238, 9.701, 17.81], [0.296, 2.342, 21.961], [7.151, 7.615, 20.007], [5.548, 5.846, 21.961], [5.218, 4.096, 23.775], [4.121, 0.64, 19.942], [4.072, 5.843, 23.345], [8.078, 2.342, 21.775], [5.503, 0.659, 18.481], [1.413, 0.594, 22.243], [6.897, 4.011, 20.197], [0.473, 7.631, 18.152], [9.354, 6.509, 18.427], [7.902, 5.694, 19.561], [0.299, 9.343, 21.962], [8.073, 5.845, 21.774], [1.622, 0.532, 20.176], [0.23, 4.142, 16.45], [4.048, 7.484, 19.335], [1.408, 7.592, 22.239], [5.468, 3.962, 17.267], [3.105, 2.43, 19.57], [9.322, 4.107, 19.513], [2.782, 0.598, 23.718], [0.243, 0.506, 18.751], [10.475, 7.588, 23.773], [2.984, 5.812, 19.65], [5.218, 7.594, 23.776], [1.602, 5.736, 18.203], [6.789, 0.602, 20.138], [8.036, 0.594, 23.736], [10.238, 6.763, 12.979], [4.073, 2.343, 23.348], [4.285, 2.139, 17.715], [2.821, 5.84, 21.756], [8.586, 9.874, 14.383], [1.41, 4.092, 22.24], [2.827, 9.354, 21.758], [3.638, 9.288, 14.434], [5.553, 9.347, 21.966], [8.166, 2.387, 19.625], [4.305, 5.405, 16.63], [2.779, 4.095, 23.714], [9.33, 2.339, 23.357], [0.293, 5.841, 21.957], [1.634, 9.528, 18.036], [8.033, 7.594, 23.731], [6.664, 4.094, 22.257], [10.475, 4.091, 23.775], [6.852, 2.248, 18.079], [2.826, 2.341, 21.757], [6.967, 9.803, 17.892], [2.779, 7.596, 23.708], [9.283, 0.632, 20.095], [8.018, 9.462, 19.603], [4.14, 4.203, 19.286], [9.328, 5.84, 23.356], [8.599, 7.233, 14.273], [8.032, 4.093, 23.731], [8.082, 9.351, 21.775], [0.428, 3.801, 18.319], [10.48, 0.591, 23.778], [1.589, 7.686, 20.06], [6.668, 0.595, 22.26], [9.584, 2.039, 18.005], [5.552, 2.344, 21.967], [6.663, 7.595, 22.258], [1.685, 3.981, 20.111], [8.986, 5.864, 11.77], [2.691, 0.224, 16.141], [9.443, 0.462, 12.216], [7.732, 1.344, 15.999], [5.594, 0.662, 14.608], [6.877, 5.422, 17.826], [0.154, 5.295, 14.079], [6.266, 8.606, 14.623], [1.639, 2.123, 18.166], [5.5, 7.595, 17.385], [2.527, 8.989, 12.019], [0.149, 2.948, 13.32], [8.966, 5.679, 16.076], [2.045, 5.671, 15.728], [9.656, 9.242, 18.453], [5.46, 2.678, 13.264]]}, "structure_after_r2SCAN": {"cell_angstrom": [10.5, 10.5, 29.0], "elements": "O O O Si O Si O Si O O O Si Si O Si O Si O O Si O O O Si Si O O O Si Si O Si O Si O Si O Si O Si O O Si O Si O O O O Si O O O O O O O O O O Si O Si O Si O O O O O Si O Hf Hf O Hf O O O O O O Hf O Hf Hf O Hf O Hf O O O O O Hf Hf Hf O O Hf O Hf O O O O Hf Hf O O O Hf O O O Hf O O Hf O O O Hf O O O O O O Hf O Hf O O O Hf O O Hf O O Hf O O Sr O Sr O O O O O Sr Sr Sr Sr Sr O Sr", "tags": "1110100110100011111010010000001110010101011001001011010100111100100011102221121221221211112211121112121211212121221211222122212121112122121212211111111111111111", "positions_angstrom": [[2.654, 5.718, 9.897], [7.553, 8.229, 12.209], [4.48, 0.62, 9.818], [3.048, 6.274, 8.452], [3.958, 4.78, 11.85], [3.704, 4.766, 5.987], [3.866, 1.414, 7.497], [6.122, 8.387, 11.507], [3.289, 1.597, 11.94], [5.513, 8.206, 5.372], [6.536, 4.819, 12.022], [8.765, 9.824, 6.305], [5.03, 0.634, 8.314], [2.208, 0.648, 5.548], [3.063, 1.26, 10.404], [6.262, 8.368, 9.898], [5.625, 7.19, 8.969], [0.285, 0.407, 14.389], [8.345, 1.444, 9.873], [8.962, 6.721, 6.496], [5.107, 7.136, 11.905], [8.94, 5.704, 7.776], [10.147, 10.12, 5.46], [2.418, 5.283, 11.411], [7.987, 1.631, 8.292], [7.657, 6.452, 5.526], [0.04, 3.918, 8.933], [5.44, 9.821, 7.423], [5.764, 9.775, 5.816], [8.961, 4.293, 8.572], [0.188, 1.964, 10.726], [7.672, 8.21, 13.846], [2.055, 0.024, 10.084], [3.611, 1.467, 5.897], [2.461, 5.691, 5.384], [5.296, 5.601, 11.375], [8.666, 0.412, 7.495], [9.606, 0.755, 10.593], [1.766, 6.825, 7.631], [1.061, 9.507, 9.199], [6.324, 6.992, 7.57], [8.149, 4.327, 9.968], [5.117, 9.584, 13.855], [6.371, 1.542, 8.364], [6.106, 6.777, 5.964], [0.258, 8.649, 12.882], [8.414, 3.063, 7.642], [5.112, 5.533, 5.561], [1.398, 8.123, 9.827], [1.471, 6.856, 6.022], [5.608, 5.778, 9.796], [10.088, 10.044, 9.689], [4.819, 0.511, 5.22], [1.352, 4.063, 11.328], [8.879, 8.308, 6.901], [0.53, 6.927, 15.387], [3.632, 4.993, 7.608], [3.628, 3.132, 5.575], [5.372, 9.649, 12.18], [1.897, 6.368, 12.468], [9.98, 9.938, 13.409], [6.398, 3.087, 15.133], [1.202, 9.896, 5.967], [1.726, 8.403, 5.487], [8.164, 4.544, 11.606], [1.096, 9.805, 7.571], [4.09, 7.516, 8.651], [7.354, 10.024, 5.488], [8.407, 3.243, 12.51], [2.414, 2.529, 9.527], [1.003, 3.165, 9.995], [10.402, 6.494, 5.754], [3.829, 8.675, 22.68], [9.086, 8.67, 22.692], [4.976, -0.078, 23.114], [2.813, 8.672, 18.874], [4.018, 9.068, 17.194], [0.05, 1.67, 21.295], [6.98, 6.944, 19.352], [5.302, 5.174, 21.294], [4.972, 3.425, 23.109], [3.896, 0.018, 19.268], [3.825, 5.172, 22.679], [7.832, 1.67, 21.109], [5.305, 0.021, 17.809], [1.167, -0.078, 21.577], [6.69, 3.368, 19.517], [0.26, 6.962, 17.347], [9.199, 5.745, 17.621], [7.77, 5.046, 18.93], [0.053, 8.672, 21.296], [7.827, 5.174, 21.108], [1.392, -0.147, 19.508], [-0.24, 3.277, 15.759], [3.801, 6.836, 18.706], [1.162, 6.921, 21.573], [5.311, 3.384, 16.801], [2.879, 1.806, 18.923], [9.126, 3.428, 18.904], [2.536, -0.073, 23.052], [0.011, -0.196, 18.106], [10.229, 6.916, 23.107], [2.699, 5.189, 18.989], [4.972, 6.922, 23.11], [1.374, 5.06, 17.44], [6.563, -0.047, 19.483], [7.79, -0.078, 23.07], [10.318, 6.579, 13.29], [3.827, 1.672, 22.681], [4.069, 1.548, 17.085], [2.575, 5.168, 21.09], [8.576, 9.525, 14.216], [1.163, 3.42, 21.574], [2.581, 8.683, 21.092], [3.612, 9.144, 14.055], [5.307, 8.675, 21.3], [7.948, 1.712, 19.015], [4.197, 4.77, 16.017], [2.532, 3.423, 23.048], [9.084, 1.668, 22.691], [0.047, 5.169, 21.291], [1.41, 8.873, 17.364], [7.787, 6.923, 23.065], [6.417, 3.423, 21.591], [10.229, 3.419, 23.109], [6.645, 1.622, 17.459], [2.58, 1.67, 21.091], [6.744, 9.121, 17.304], [2.533, 6.924, 23.042], [9.074, -0.073, 19.462], [7.805, 8.794, 18.964], [3.908, 3.592, 18.662], [9.081, 5.168, 22.69], [8.427, 6.9, 14.314], [7.786, 3.421, 23.065], [7.836, 8.68, 21.109], [0.156, 3.161, 17.63], [10.233, -0.081, 23.112], [1.307, 6.979, 19.326], [6.422, -0.077, 21.594], [9.353, 1.363, 17.44], [5.306, 1.672, 21.301], [6.417, 6.923, 21.592], [1.445, 3.355, 19.434], [9.072, 5.841, 11.871], [2.495, -0.058, 15.683], [9.38, 0.347, 12.152], [7.862, 1.098, 15.476], [5.603, 0.474, 14.456], [6.637, 4.87, 17.298], [0.137, 4.805, 13.78], [6.155, 8.373, 14.419], [1.408, 1.494, 17.52], [5.354, 7.012, 16.816], [2.561, 8.686, 11.836], [0.137, 2.588, 13.203], [8.332, 4.701, 15.335], [2.041, 5.029, 15.136], [9.448, 8.503, 17.826], [5.561, 2.437, 12.91]]}, "run_times": ["melt and quench of 2 cells with the learned potential PET-MAD, 64 runs (160 atoms): 2,060 to 5,392 s each on 4 vCPUs (AMD EPYC, Intel Xeon).", "r²SCAN relaxation, 127 runs (160 atoms): 83 to 706 s each on 16 vCPUs (AMD EPYC, Intel Xeon).", "HSE06 single point, 4 runs (160 atoms): 406 to 810 s each on 16 vCPUs (AMD EPYC, Intel Xeon)."]}